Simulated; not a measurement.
{"formula": "C10H14ClMnN5O5", "space_group": "P-1", "property": "Bader charges", "method": {"name": "r²SCAN+rVV10, with Bader's analysis of the density", "program": "our DFT code", "known_error": "In our tests on over 100 crystals, our DFT code's and VASP's mean charges of an element differed by 0.01 e in the median, and by about 0.3 e at most, in perchlorates, where our DFT code's match a calculation with all the electrons."}, "notes": ["Sites are numbered by element in the order of the structure's list, and are given only where an element's atoms differ by 0.05 e or more.", "A Bader charge is not an oxidation state: in a salt it's usually smaller, and in an alloy it also counts how the atoms share the space.", "Our own script averages the atoms' charges, and gives any maximum of the density on a bond between two like atoms of a non-metal or metalloid to those atoms.", "The remaining notes are on the crystal's structure and ground state.", "r²SCAN makes azides too stable beside N₂. So an azide can seem stable though the real one would release energy by giving off N₂.", "Without a U, the gap in r²SCAN+rVV10 of a compound with moments on an open d shell can be several times too narrow.", "r²SCAN+rVV10 can choose the wrong magnetic order, or give one to a crystal that really has none."], "structure": {"cell": {"a": 6.757, "b": 10.376, "c": 10.858, "alpha": 67.37, "beta": 76.31, "gamma": 83.92}, "sites": [["Mn", "2i", 0.1996, 0.2726, 0.9079], ["C", "2i", 0.2301, 0.7974, 0.3093], ["C", "2i", 0.2348, 0.9027, 0.356], ["C", "2i", 0.2413, 0.1237, 0.4656], ["C", "2i", 0.2461, 0.8718, 0.4918], ["C", "2i", 0.2499, 0.2239, 0.5181], ["C", "2i", 0.2477, 0.6272, 0.5252], ["C", "2i", 0.2522, 0.981, 0.5453], ["C", "2i", 0.2527, 0.7299, 0.5751], ["C", "2i", 0.2744, 0.9471, 0.6792], ["C", "2i", 0.2866, 0.0498, 0.7273], ["O", "2i", 0.0635, 0.587, 0.1411], ["O", "2i", 0.2351, 0.5619, 0.3473], ["O", "2i", 0.2854, 0.284, 0.6949], ["O", "2i", 0.3887, 0.6557, 0.9041], ["O", "2i", 0.3996, 0.4452, 0.8207], ["N", "1a", 0, 0, 0], ["N", "1d", 0.5, 0, 0], ["N", "2i", 0.0286, 0.8789, 0.0456], ["N", "2i", 0.2359, 0.6618, 0.3936], ["N", "2i", 0.2724, 0.1867, 0.6484], ["N", "2i", 0.4255, 0.1115, 0.9805], ["H", "2i", 0.0663, 0.4905, 0.1451], ["H", "2i", 0.1153, 0.5832, 0.2204], ["H", "2i", 0.2194, 0.8147, 0.2063], ["H", "2i", 0.2281, 1.0091, 0.2837], ["H", "2i", 0.2237, 0.161, 0.3608], ["H", "2i", 0.241, 0.3355, 0.4621], ["H", "2i", 0.2537, 0.5163, 0.5845], ["H", "2i", 0.2608, 0.6959, 0.6812], ["H", "2i", 0.2876, 0.8407, 0.7495], ["H", "2i", 0.2853, 0.6467, 0.9867], ["H", "2i", 0.3114, 0.0286, 0.8276], ["H", "2i", 0.401, 0.5185, 0.8581], ["H", "2i", 0.4681, 0.5555, 0.241], ["H", "2i", 0.5174, 0.6741, 0.9191], ["Cl", "2i", 0.1281, 0.2937, 0.1357]], "relaxed_in": "r²SCAN+rVV10", "starting_structure": "a measured one from the Crystallography Open Database"}, "values": {"mean_charges_e": {"Mn": 1.57, "C": 0.17, "O": -1.04, "N": -0.46, "H": 0.35, "Cl": -0.75}, "charges_of_unlike_sites_e": {"C1": 0.42, "C2": 0.0, "C3": 0.0, "C4": 0.01, "C5": 0.4, "C6": 0.42, "C7": 0.01, "C8": 0.01, "C9": 0.01, "C10": 0.42, "O1": -1.28, "O2": -0.69, "O3": -0.68, "O4": -1.24, "O5": -1.3, "N1": -0.23, "N2": -0.22, "N3": -0.29, "N4": -0.73, "N5": -0.72, "N6": -0.31, "H1": 0.61, "H2": 0.64, "H3": 0.17, "H4": 0.11, "H5": 0.13, "H6": 0.17, "H7": 0.18, "H8": 0.12, "H9": 0.16, "H10": 0.63, "H11": 0.13, "H12": 0.65, "H13": 0.63, "H14": 0.61}, "mean_basin_volumes_Å3": {"Mn": 10.1, "C": 10.0, "O": 17.0, "N": 12.1, "H": 3.8, "Cl": 32.1}}, "ground_state": {"method": "r²SCAN+rVV10", "program": "our DFT code", "energy_above_hull_meV_per_atom": 310, "magnetic_order": "antiferromagnetic"}, "notes_on_the_results": {"notes": ["The remaining notes are on the crystal's structure and ground state.", "Its volume ends 6% smaller than in the measured structure from which it began. The calculation leaves out thermal and zero-point expansion."]}, "run_times": {"this_property": ["Our DFT code, r²SCAN+rVV10 single point with Bader charges (72 atoms, 72 k-points, spin-polarised): 9.3 min on 16 vCPUs (Intel Xeon)."]}}